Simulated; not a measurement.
{"formula": "Rb2KRuO4", "space_group": "C2", "property": "orbital make-up of the electronic states", "method": {"name": "r²SCAN, with Löwdin's projections of the states", "program": "our DFT code", "known_error": "In our tests on 61 crystals, our DFT code and VASP agreed within 0.05 eV on a centre and 1 point on a share nine times in ten, but another choice of orbitals often changes a share by 10 to 60% of itself, and typically moves a centre by 0.1 eV, or by 0.3 for an early metal's d and 0.7 for a metal's p."}, "notes": ["Our DFT code projects the states on free atoms' orbitals, made orthogonal by Löwdin's method, and our own script averages over energy, so counts and shares are approximate.", "A shell's centre is the mean energy of the middle 80% of its filled states, over all its element's atoms, and its marks are the means around their 10% and 90% points. Its count includes its share of the bonds, so a formally empty shell has one too.", "What a shell has below the lowest energy that is counted, as in the 2s bands of N, O and F, is left out, so its count can be short.", "Energies are from the valence-band top, and states are counted down to −12 eV, or −17 for Rb 4p and K 3p. A shell may have gaps between its marks, so its centre is a mean and needn't be a level. Weight in a distant band can pull a mark far out, and the centre too.", "The shares of the highest filled and the lowest empty state are means over any states that are degenerate with them. Those within 0.3 eV can differ, since a flatter band nearby can outweigh that state.", "The rest of the states lies in shells that aren't named, such as most elements' outer s, or in no orbital, as between the atoms. Most metals' empty p shells aren't projected on, so their neighbours' counts and shares take in part of that weight.", "These states are calculated without spin–orbit coupling, which would split Rb 4p.", "The remaining notes are on the crystal's structure and ground state.", "r²SCAN can choose the wrong magnetic order, or give one to a crystal that really has none."], "caution": "The crystal's structure or ground state is in some doubt; see the notes after the results.", "values": {"filled_shells": {"Rb 4p": {"electrons_per_atom": 5.9, "centre_eV": -11.84, "lower_mark_eV": -12.3, "upper_mark_eV": -11.4}, "K 3p": {"electrons_per_atom": 5.9, "centre_eV": -14.23, "lower_mark_eV": -14.4, "upper_mark_eV": -14.1}, "Ru 4d": {"electrons_per_atom": 5.7, "centre_eV": -4.85, "lower_mark_eV": -6.5, "upper_mark_eV": -0.2}, "O 2p": {"electrons_per_atom": 5.0, "centre_eV": -4.01, "lower_mark_eV": -6.1, "upper_mark_eV": -2.0}}, "shares_within_0.3_eV_of_the_valence_band_top_percent": {"Ru 4d": 47, "O 2p": 45, "the rest": 8}, "shares_within_0.3_eV_of_the_conduction_band_bottom_percent": {"Ru 4d": 51, "O 2p": 41, "the rest": 8}, "shares_of_the_highest_filled_state_percent": {"Ru 4d": 47, "O 2p": 45, "the rest": 8}, "shares_of_the_lowest_empty_state_percent": {"Ru 4d": 51, "O 2p": 35, "the rest": 14}}, "structure": {"cell": {"a": 8.476, "b": 7.31, "c": 6.652, "beta": 129.41}, "sites": [["Rb", "2a", 0, 0, 0], ["Rb", "2b", 0, 0.7882, 0.5], ["K", "2a", 0, 0.5006, 0], ["Ru", "2b", 0, 0.3059, 0.5], ["O", "4c", 0.173, 0.2078, 0.8273], ["O", "4c", 0.176, 0.4357, 0.4839]], "relaxed_in": "r²SCAN", "starting_structure": "a calculated one from the Alexandria database"}, "ground_state": {"method": "r²SCAN", "program": "our DFT code", "energy_above_hull_meV_per_atom": 45, "magnetic_order": "antiferromagnetic"}, "notes_on_the_results": {"notes": ["The highest energy at which Rb 4p holds most of the states is −11.36 eV, and the next band begins 4.80 eV above that. The highest energy at which K 3p holds most of the states is −14.06 eV, and the next band begins 1.65 eV above that.", "The remaining notes are on the crystal's structure and ground state.", "The crystal's relaxation began in space group I-4 with 8 atoms in the primitive cell, and didn't keep that symmetry.", "Without a U, the gap in r²SCAN of a compound with moments on an open d shell can be several times too narrow.", "The ground state leaves out spin–orbit coupling, which is strong on Ru, and can change or remove the moments, and with them the order and any gap."]}, "run_times": {"this_property": ["Our DFT code, r²SCAN single point with density of states (16 atoms, 100 k-points, 700-point k-mesh for the density of states, spin-polarised): 3.1 min on 16 vCPUs (Intel Xeon)."]}}